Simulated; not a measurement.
{"formula": "CuZn", "space_group": "Pm-3m", "property": "a first look at the mean thermal expansion and, from orthorhombic up, each axis's", "method": {"name": "quasi-harmonic phonons in a learned potential, starting from the crystal as relaxed in r²SCAN", "program": "the learned potential PET-MAD", "settings": {"potential": "PET-MAD"}, "run_in": "PET-MAD", "by_quantity": ["bulk modulus: PET-MAD, Reuss's bound at 300 K, on a structure that the potential relaxed and DFT didn't", "Grüneisen parameter, linear thermal expansion: PET-MAD, quasi-harmonic to first order, on a structure that the potential relaxed and DFT didn't, at 300 K", "heat capacity: PET-MAD, quasi-harmonic to first order, at constant pressure, on a structure that the potential relaxed and DFT didn't, at 300 K"], "in_general": "The potential, not DFT, relaxes the crystal, whose phonons are calculated with it pulled and pushed. Grüneisen's relation gives the expansion, at the volume of 0 K. A potential's phonons can change erratically with strain. Which axis expands most is often wrong. The potential gives the forces and stresses. Our own scripts relax the crystal and take its compliance and force constants by finite differences, phonopy interpolates those, and the scripts sum over the modes.", "caveats": ["This first-order formula was chosen here over the full quasi-harmonic one because it matched measured expansions better, and this crystal may have been among those compared."]}, "structure": {"cell": {"a": 2.919}, "sites": [["Cu", "1a", 0, 0, 0], ["Zn", "1b", 0.5, 0.5, 0.5]], "relaxed_in": "r²SCAN", "starting_structure": "a measured one from the Crystallography Open Database"}, "values": {"mean_linear_thermal_expansion_at_300_K_by_a_learned_potential_in_10⁻⁶/K": 24.1, "mean_linear_thermal_expansion_from_300_to_1000_K_by_a_learned_potential_in_10⁻⁶/K": null, "mean_Grüneisen_parameter_at_300_K_by_a_learned_potential": 2.59, "thermal_pressure_coefficient_at_300_K_by_a_learned_potential_in_MPa/K": 8.18, "Reuss_bulk_modulus_at_300_K_by_a_learned_potential_in_GPa": "105.3 (and 117.0 at 0 K without vibrations)", "heat_capacity_at_constant_pressure_at_300_K_by_a_learned_potential_in_J/(K·mol_of_atoms)": 25.2, "thermal_expansion_along_a_at_300_K_by_a_learned_potential_in_10⁻⁶/K": 24.1, "thermal_expansion_along_b_at_300_K_by_a_learned_potential_in_10⁻⁶/K": 24.1, "thermal_expansion_along_c_at_300_K_by_a_learned_potential_in_10⁻⁶/K": 24.1}, "notes_on_the_results": {"notes": ["Thermal expansion, quasi-harmonic to first order, in the learned potential PET-MAD, which learned r²SCAN. The potential itself relaxed the crystal, to 12.43 Å³ per atom, and every value here is for that structure, which DFT didn't relax. The phonons are on a dense mesh, with the crystal pulled and pushed a little. It leaves out electrons, spins, defects, melting and other changes of phase, and any anharmonicity beyond the modes' shift with strain.", "At 300 K the mean linear coefficient is 24.1 × 10⁻⁶/K. The mean coefficient is 17.9 at 100 K, 22.9 at 200 K, 24.5 at 400 K, 24.7 at 500 K and 24.9 at 700 K. By 1000 K its mean length has changed by over 1.7%, beyond which this first-order theory isn't trusted. At face value, and if the crystal stays solid, it gives an average of 24.8 from 300 to 1000 K, which isn't counted as a result. The modes and the stiffness are kept as at 0 K, so a real crystal's coefficient usually rises further when hot.", "At 300 K the coefficient is the mean Grüneisen parameter, 2.59, times the heat capacity, 3.16 J/(K cm³), over three times the bulk modulus, 113.3 GPa by Reuss's bound, all at the volume that zero-point motion gives at 0 K. The first two multiply to the thermal pressure coefficient, by which the pressure rises at fixed volume: 8.18 MPa/K.", "The lowest third of the modes, at 79 cm⁻¹ on average and with 56% of their kinetic energy on Cu, have a Grüneisen parameter of 3.00, and add 9.6 × 10⁻⁶/K to the mean coefficient. For the middle third (154 cm⁻¹, 51% on Cu) those are 2.37 and 7.3, and for the highest (206 cm⁻¹, 57% on Zn) 2.38 and 7.1.", "Zero-point motion changes the static crystal's volume by +0.75%, and warming to 300 K by a further +1.62%. That takes the bulk modulus from the static crystal's 117.0 GPa to 105.3. The heat capacity at 300 K is 23.8 J/(K·mol of atoms) at constant volume, and 25.2 at constant pressure."]}, "run_times": {"this_calculation": ["The learned potential PET-MAD, relaxation (2 atoms): 10 s on 4 vCPUs (Intel Xeon).", "The learned potential PET-MAD, relaxation, and quasi-harmonic phonons in supercells (2-atom unit cell): 29 s on 4 vCPUs (Intel Xeon).", "Together these used 2.6 vCPU-minutes."]}}